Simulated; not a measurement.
{"formula": "Ti3W3B4", "space_group": "Amm2", "property": "optical response and colour of a metal", "method": {"name": "r²SCAN", "program": "dft", "known_error": "In our tests on 21 metals, its reflectance near 633 nm missed the measured one by 4 percentage points in the median, but by 19 to 28 in copper, TiN and AuAl₂, and in an earlier test by 38 in VN."}, "notes": ["The spectrum is that of independent particles, without local fields or spin–orbit coupling. The free electrons' damping isn't calculated, but taken as 0.1 eV. The transitions between bands are smeared by 0.1 eV, and their lifetimes, which would smooth peaks and dips, are left out.", "A reflectance is a flat surface's at normal incidence, and the colour is that of its mirror reflection in daylight. They and ε are means over polarisations. The film is free-standing and has that mean ε, and the sunlight is AM1.5G. The sphere is far smaller than the wavelength, and a value for a range is a mean over photon energy.", "The lowest plasmon is taken as the first energy at which ε₁ rises through zero with an ε₂ under 2, or under 5 if that zero is sharp. The strongest peak of energy loss can lie far higher. Over 8 eV ε₁ often grazes zero, so the plasmon can be many eV wide, and another zero could have counted. Its energy hasn't been tested against measurement."], "values": {"unscreened_plasma_energy_of_free_electrons_eV": 3.99, "least_unscreened_plasma_energy_over_polarisations_eV": 3.09, "polarisation_of_plasmon_and_onset": "along a", "lowest_plasmon_eV": 23.27, "interband_onset_eV": null, "reflectance_percent": {"450 nm": 50, "550 nm": 54, "633 nm": 53, "650 nm": 53}, "permittivity_at_633_nm": {"ε1": 7.4, "ε2": 25}, "interband_ε2": {"0.5 eV": 51, "0.75 eV": 27, "1 eV": 27, "1.25 eV": 31, "1.5 eV": 27, "2 eV": 25, "3 eV": 16, "5 eV": 12}, "colour_CIELAB": {"L*": 78, "a*": -1, "b*": 3, "C*": 4}, "sunlight_absorbed_by_an_opaque_piece_percent": 44, "daylight_through_a_10_nm_film_percent": 19, "width_of_hyperbolic_range_eV": 0.0, "absorption_of_a_small_sphere_in_water_um2_per_um3": {"400 to 700 nm": 11, "700 to 1350 nm": 4.5}, "mean_interband_ε2_from_800_to_2500_nm": 31}, "structure": {"cell": {"a": 3.157, "b": 8.402, "c": 8.518}, "sites": [["Ti", "2a", 0, 0, 0], ["Ti", "4e", 0.5, 0.248, 0.0756], ["W", "2a", 0, 0, 0.647], ["W", "4d", 0, 0.1765, 0.3266], ["B", "2b", 0.5, 0, 0.2171], ["B", "2b", 0.5, 0, 0.437], ["B", "4e", 0.5, 0.1095, 0.824]], "relaxed_in": "r²SCAN", "starting_structure": "a calculated one from the Alexandria database"}, "ground_state": {"method": "r²SCAN", "program": "dft", "energy_above_hull_meV_per_atom": 48, "magnetic_order": "none"}, "notes_on_the_results": {"notes": ["The free electrons' plasma energy is 3.99 eV (5.3 along a, 3.1 along b and 3.2 along c). The plasmon is given for light polarised along a, where the crystal conducts best. That polarisation's ε₁ first rises through zero at 1.16 eV, but with an ε₂ of 24 that is too damped to count as a plasmon. The lowest zero that is sharp, or has little loss, is the plasmon at 23.27 eV.", "Up to 8 eV, the mean ε₂ of the transitions between bands has a local peak of 32 at 1.2 eV. For light polarised along a, the ε₂ of the transitions between bands is already over 1 at 0.3 eV, the lowest energy that is looked at, so no onset is given. A clear window, in which it stays under 1 just above the plasmon, is looked for only where the plasmon lies under 5 eV.", "At 633 nm, by axis, ε is 7.2 + 18i along a, 5.3 + 29i along b and 9.8 + 29i along c. Depending on the polarisation, it reflects 47% along a, 57% along b and 56% along c, a contrast of 10 points.", "The absorption of a small sphere of it in water has no strong, clear peak between 0.5 and 5 eV, but rises to 42 μm² per μm³ by 5 eV. The sphere's plasmon needs ε₁ near −3.5 and a small ε₂.", "From 4.94 eV to 6.29 eV, ε₁ is negative for one polarisation and positive for another, and that is the widest of several such stretches. But to count as hyperbolic it has to be larger in size than ε₂ in both, and no such range is 0.05 eV wide. Within that stretch it comes nearest at 6.04 eV, where ε is 2.2 + 12i along a, −2.2 + 9.4i along b and −1.3 + 9.3i along c."]}, "run_times": {"this_property": ["r²SCAN single point with independent-particle optics (10 atoms, 512 k-points, 114 bands, k·p interpolation between the k-points): 1.7 min on 4 vCPUs (AMD EPYC)."]}}